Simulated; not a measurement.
{"formula": "C7H7ClN2S", "space_group": "P-1", "property": "relaxed structure and formation energy", "method": {"name": "r²SCAN+rVV10", "program": "dft", "known_error": "On molecular and organic crystals with hydrogen in our tests, none with a Hubbard U, it put 14 formation energies 0.1 eV per atom below their measured enthalpies, and made volumes 5% too small, on average. Its competing phases and elements may have used any of our builds. Put on one zero, their energies agreed within 0.13 meV per atom in nine of ten, but about one magnetic run in fifty ended in another state."}, "notes": ["The hull is built from a list of measured and predicted phases of these elements, in the same method. Most of those were relaxed by a learned potential and then loosely by DFT, which in a few left the potential's cell as it was.", "The formation energy leaves out zero-point energy, which matters with so much hydrogen, and in our tests those of compounds rich in N–H bonds lay 0.06 to 0.19 eV per atom below their measured enthalpies.", "The cohesive energy is relative to free atoms, and not to free molecules.", "An organic compound can lie far above the hull and still keep, since its bonds change only over high barriers.", "The groups are judged by their atoms' distances, and leave out bonds to metals.", "A label such as C1 counts that element's sites, in the structure's order.", "The formation energy is relative to graphite, H₂ molecules, N₂ molecules, orthorhombic S₈ and Cl₂ molecules.", "Our list of phases has no other structure of this formula, so none was compared.", "In a crystal of molecules, the gap in r²SCAN+rVV10 was typically 35 to 45% narrower than by G₀W₀ in our tests."], "values": {"formation_energy_eV_per_atom": -0.089, "energy_above_hull_meV_per_atom": 237, "cohesive_energy_eV_per_atom": 4.77, "band_gap_eV": 3.57, "gap_is_direct": true, "least_direct_gap_eV": 3.57, "density_g_per_cm3": 1.55, "volume_Å3_per_atom": 11.11, "magnetic_order": "none", "covalent_groups_of_non_metals_per_formula_unit": {"C7H7ClN2S": 1}, "dimensions_of_bonding": 0, "is_polar": false, "nearest_neighbours_Å": {"H–N": 1.01, "C–H": 1.08, "C–N": 1.33, "C–C": 1.38, "C–S": 1.7, "C–Cl": 1.74}, "neighbours": {"C1": "2 C at 1.38 and 1.39 Å (122° apart) and 1 Cl at 1.74 Å", "C2, C4, C5 and C6": "1 H at 1.08 Å and 2 C at 1.38 to 1.40 Å (C–C–C 118 to 121°)", "C3": "2 C at 1.39 and 1.40 Å and 1 N at 1.41 Å", "C7": "2 N at 1.33 and 1.35 Å (118° apart) and 1 S at 1.70 Å", "H1, H3, H6 and H7": "1 C at 1.08 Å", "H2": "1 N at 1.01 Å, facing 1 Cl at 2.43 Å (N–H···Cl 148°)", "H4 and H5": "1 N at 1.02 to 1.03 Å, facing 1 S at 2.28 to 2.35 Å (N–H···S 164 to 166°)", "N1": "2 H at 1.01 and 1.02 Å (117° apart) and 1 C at 1.33 Å", "N2": "1 H at 1.03 Å and 2 C at 1.35 and 1.41 Å (C–N–C 125°)", "S": "1 C at 1.70 Å", "Cl": "1 C at 1.74 Å"}, "lowest_mixture_of_other_formulas": [{"formula": "C", "share_of_atoms": 0.38}, {"formula": "NH4Cl", "space_group": "P-43m", "share_of_atoms": 0.333, "formation_energy_eV_per_atom": -0.706, "structure_is_from": "the Materials Project"}, {"formula": "(NH4)2S5", "space_group": "P2_1/c", "share_of_atoms": 0.139, "formation_energy_eV_per_atom": -0.3, "structure_is_from": "the Materials Project"}, {"formula": "(NH4)2S", "space_group": "Fm-3m", "share_of_atoms": 0.102, "formation_energy_eV_per_atom": -0.377, "structure_is_from": "OQMD"}, {"formula": "C3H6N6", "space_group": "P2_1/c", "share_of_atoms": 0.046, "formation_energy_eV_per_atom": -0.23}], "energy_above_that_mixture_meV_per_atom": 237}, "measured": ["Measured at 100 K: a = 5.441 Å, b = 8.571 Å, c = 9.239 Å, α = 104.22°, β = 91.78° and γ = 96.36° (Fun et al., Acta Crystallographica E, 2012; COD 2235878). The relaxed volume is 3.5% smaller. In the measured cell, the relaxed fractional coordinates put every atom but H within 0.05 Å of its measured place, and every H within 0.22 Å. A measured place of H is often rough, above all where it was found with X-rays, which hardly see H and put it too near the atom that it is bonded to.", "Measured: volume 11.51 Å³/atom (100 K, diffraction)."], "structure": {"cell": {"a": 5.308, "b": 8.54, "c": 9.124, "alpha": 103.26, "beta": 92.92, "gamma": 95.12}, "sites": [["C", "2i", 0.0741, 0.2874, 0.0245], ["C", "2i", 0.0902, 0.9419, 0.2374], ["C", "2i", 0.1336, 0.1582, 0.7685], ["C", "2i", 0.1539, 0.8077, 0.9799], ["C", "2i", 0.2188, 0.2729, 0.9011], ["C", "2i", 0.2324, 0.9234, 0.112], ["C", "2i", 0.3736, 0.2634, 0.5836], ["H", "2i", 0.1542, 0.0321, 0.3397], ["H", "2i", 0.1128, 0.4089, 0.6795], ["H", "2i", 0.2635, 0.7922, 0.8814], ["H", "2i", 0.3302, 0.4998, 0.5815], ["H", "2i", 0.3384, 0.028, 0.5993], ["H", "2i", 0.3969, 0.3476, 0.9074], ["H", "2i", 0.4083, 1.0005, 0.1185], ["N", "2i", 0.2679, 0.401, 0.6194], ["N", "2i", 0.2833, 0.1406, 0.643], ["S", "2i", 0.3853, 0.7586, 0.5331], ["Cl", "2i", 0.1927, 0.4242, 0.1911]], "relaxed_in": "r²SCAN+rVV10", "before_relaxation": {"source": "a measured one from the Crystallography Open Database", "space_group": "P-1", "cell": {"a": 5.441, "b": 8.571, "c": 9.239, "alpha": 104.22, "beta": 91.78, "gamma": 96.36}, "sites": [["C", "2i", 0.077, 0.2873, 0.0252], ["C", "2i", 0.0855, 0.94, 0.2388], ["C", "2i", 0.1378, 0.1588, 0.77], ["C", "2i", 0.1494, 0.808, 0.9812], ["C", "2i", 0.2222, 0.2725, 0.9031], ["C", "2i", 0.2277, 0.9224, 0.114], ["C", "2i", 0.3726, 0.2635, 0.5842], ["H", "2i", 0.1397, 0.0171, 0.327], ["H", "2i", 0.147, 0.404, 0.669], ["H", "2i", 0.246, 0.7954, 0.8988], ["H", "2i", 0.31, 0.479, 0.587], ["H", "2i", 0.335, 0.05, 0.61], ["H", "2i", 0.3731, 0.3372, 0.9097], ["H", "2i", 0.3772, 0.9884, 0.1198], ["N", "2i", 0.266, 0.3986, 0.6196], ["N", "2i", 0.2888, 0.141, 0.6452], ["S", "2i", 0.3927, 0.7571, 0.534], ["Cl", "2i", 0.1897, 0.425, 0.1917]]}}, "notes_on_the_results": {"notes": ["DFT reaches this structure both by itself and after a learned potential has taken the relaxation's first steps. No distortion of lower symmetry was looked for, except any that an order of spins or orbitals brings, so the crystal may be unstable against one.", "The strongest bonds, judged by their lengths, form separate C₇H₇N₂SCl groups, and the shortest contact between those is H–S at 2.28 Å. Between atoms other than H it is N–S at 3.29 Å.", "No moments survive from a start with parallel spins.", "The band gap is direct, at the zone-boundary point k = (0.5, 0, −0.5). The conduction bands are as low at a point near k = (0.33, 0.07, 0.33), to within 0.01 eV. Here k is in the reciprocal axes of the conventional cell."]}, "run_times": {"relaxation_and_ground_state": ["The learned potential PET-MAD, first guess at the structure, which DFT may not use (36 atoms): 23 s on 4 vCPUs (AMD EPYC).", "r²SCAN+rVV10 single point, 2 runs (36 atoms, spin-polarised): 9 s (30 k-points) and 14 s (24 k-points) on 16 vCPUs (AMD EPYC).", "r²SCAN+rVV10 relaxation, 5 runs (36 atoms): from 7 s (30 k-points, 2 steps) to 22 s (24 k-points, 13 steps) on 16 vCPUs (AMD EPYC), summing to 71 s.", "r²SCAN+rVV10 single point with band energies, 2 runs (36 atoms, 30 k-points): 12 s (bands at 45 k-points) and 15 s (bands at 114 k-points) on 16 vCPUs (AMD EPYC).", "Together these used 34 vCPU-minutes."]}}